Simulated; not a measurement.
{"formula": "Bi5CuS8", "space_group": "C2", "property": "infrared spectrum", "method": {"name": "r²SCAN, from the harmonic vibrations at Γ and the Born charges", "program": "dft", "known_error": "In our tests of r²SCAN on 200 measured infrared and Raman lines of 41 crystals, half of the frequencies were within 1.6% and nine in ten within 7%, soft ones worst, but no intensity was compared with a measurement."}, "notes": ["By symmetry, the optical modes are 19A + 20B, seen in both Raman and infrared spectra.", "Only a few kinds of bond are examined in naming a mode's motion, so it may also stretch others.", "The lines are at their harmonic, transverse frequencies. Stability away from Γ wasn't calculated. Intensities are areas, averaged over directions and for a mole of the formula as it's written. A relative one has the largest as 100. Brackets give the direction of the field that is absorbed. Only the main shares of the kinetic energy are given.", "r²SCAN can greatly overstate the polar distortion of a salt of Pb or Bi, and the frequencies and the static permittivity may then be well off.", "The remaining notes are on the crystal's structure and ground state.", "r²SCAN puts Cu's and Ag's filled d levels too high, so such a compound's gap is typically 0.6 to 1.1 eV too narrow, and can close.", "With spin–orbit coupling a gap in r²SCAN is usually too narrow, so it needn't be nearer the real one than the gap without."], "caution": "Some of these results are doubtful; see the notes after them.", "values": {"infrared_active_lines": 39, "strongest_line_cm-1": null}, "structure": {"cell": {"a": 13.155, "b": 4.054, "c": 14.283, "beta": 114.47}, "sites": [["Bi", "2a", 0, 0, 0], ["Bi", "4c", 0.1561, 0.5033, 0.8447], ["Bi", "4c", 0.2154, 0.5461, 0.3655], ["Cu", "2b", 0, 0.7221, 0.5], ["S", "4c", 0.0061, 0.9959, 0.8052], ["S", "4c", 0.1259, 1.0018, 0.4523], ["S", "4c", 0.1424, 0.5185, 0.6531], ["S", "4c", 0.1631, 0.4933, 0.0681]], "relaxed_in": "r²SCAN", "starting_structure": "a calculated one from the Materials Project"}, "ground_state": {"method": "r²SCAN", "program": "dft", "energy_above_hull_meV_per_atom": 11, "magnetic_order": "none"}, "notes_on_the_results": {"notes": ["In r²SCAN the gap is only 0.27 eV, under the 0.3 eV that we ask of an infrared spectrum. So the spectrum's numbers are only as calculated, and none but the number of lines counts as a value.", "The Born charges, as means over directions and each element's atoms, are 5.11 for Bi, 1.04 for Cu and −3.32 for S. A line's dipole needn't follow from the mean Born charges, since their principal values run from 2.84 to 7.20 for Bi and from −5.92 to −0.75 for S.", "Spin–orbit coupling closes the gap in r²SCAN, so these values, which leave it out, may be far off.", "The remaining notes are on the crystal's structure and ground state.", "Spin–orbit coupling takes the ground state's density of states at the Fermi level from 0.00 to 0.02 per eV per atom."]}, "run_times": {"this_property": ["r²SCAN DFPT Γ-point phonons, permittivity and Born charges with their ground state (14 atoms, 135 k-points, 270-point k-mesh for the density and further k-points of its own for the field's response): 5.9 min on 16 vCPUs (Intel Xeon).", "r²SCAN DFPT Γ-point phonons with their ground state (14 atoms, 480 k-points): 13 min on 16 vCPUs (Intel Xeon).", "Together these used 5.0 vCPU-hours."]}}